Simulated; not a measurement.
{"formula": "LaNiO3", "space_group": "R-3c", "property": "band gap", "method": {"name": "HSE06, without phonons or spin–orbit coupling", "program": "dft", "known_error": "In our tests HSE06 and r²SCAN disagreed on which magnets are half-metals, as on Co₂MnSi and Co₂FeSi, and we have no test of one spin's gap against measurement."}, "notes": ["HSE06 exaggerates a metal's splitting of the spins, and can make a half-metal of one that really has no such gap, or no moments.", "The calculation keeps the crystal's symmetry, so it could miss a gap that needs orbitals or charges to order, or atoms to pair.", "The remaining notes are on the crystal's structure and ground state.", "r²SCAN+U can choose the wrong magnetic order, or give one to a crystal that really has none."], "caution": "The crystal's structure or ground state is in some doubt; see the notes after the results.", "structure": {"cell": {"a": 5.482, "c": 13.121}, "sites": [["La", "6a", 0, 0, 0.25], ["Ni", "6b", 0, 0, 0], ["O", "18e", 0.4462, 0, 0.25]], "relaxed_in": "r²SCAN+U (U = 2.4 eV on Ni)", "starting_structure": "a calculated one from the Materials Project"}, "values": {"band_gap_eV": 0.0, "gap_of_one_spin_eV": 3.72, "sizes_of_the_largest_moments_within_atomic_spheres_μB": {"Ni": 1.32}}, "measured": ["Measured: band gap 0 eV (a metal, no gap)."], "ground_state": {"method": "r²SCAN+U", "program": "dft", "energy_above_hull_meV_per_atom": 0, "band_gap_eV": 0.0, "magnetic_order": "ferromagnetic"}, "notes_on_the_results": {"notes": ["The valence and conduction bands overlap, by at least 0.46 eV.", "It is a half-metal in HSE06: the minority spin has a gap of 3.72 eV, with the Fermi level about 1.4 eV above the gap's lower edge.", "In r²SCAN+U it is a half-metal too.", "The remaining notes are on the crystal's structure and ground state.", "The crystal's relaxation began in space group P-1 with 10 atoms in the primitive cell, and ended within 0.03 Å of the higher symmetry of space group R-3c.", "The crystal comes out as a metal with its U, which suits insulators: a U favours moments, and an order of charges or orbitals that would open a gap can be missed."]}, "run_times": {"this_property": ["HSE06 single point with band energies, 2 runs (10 atoms, 5×5×5 k-mesh, bands at 14 k-points, spin-polarised): 7.1 to 11 min each on 16 vCPUs (AMD EPYC).", "PBEsol+U single point, 6 runs (10 atoms, 3×3×3 k-mesh, spin-polarised): 7 to 11 s each on 4 vCPUs (AMD EPYC), summing to 50 s.", "PBEsol+U search for the lowest filling of the orbitals (10 atoms, 3×3×3 k-mesh, spin-polarised, light settings): 27 s on 4 vCPUs (AMD EPYC).", "Together these used 4.9 vCPU-hours."]}}